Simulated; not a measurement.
{"formula": "Ni2RhPt", "space_group": "I-4m2", "property": "optical response and colour of a metal", "method": {"name": "r²SCAN", "program": "dft", "known_error": "In our tests on 21 metals, its reflectance near 633 nm missed the measured one by 4 percentage points in the median, but by 19 to 28 in copper, TiN and AuAl₂, and in an earlier test by 38 in VN."}, "notes": ["The spectrum is that of independent particles, without local fields or spin–orbit coupling. The free electrons' damping isn't calculated, but taken as 0.1 eV. The transitions between bands are smeared by 0.1 eV, and their lifetimes, which would smooth peaks and dips, are left out.", "A reflectance is a flat surface's at normal incidence, and the colour is that of its mirror reflection in daylight. They and ε are means over polarisations. The film is free-standing and has that mean ε, and the sunlight is AM1.5G. The sphere is far smaller than the wavelength, and a value for a range is a mean over photon energy.", "These are the figures of the magnetic order that is given, and can change much with that order. The plasma energy and colour can be far off if the moments are false.", "The lowest plasmon is taken as the first energy at which ε₁ rises through zero with an ε₂ under 2, or under 5 if that zero is sharp.", "The remaining notes are on the crystal's structure and ground state.", "The magnetic orders were compared without spin–orbit coupling, which is strong on Rh, and can change which is lowest.", "r²SCAN can give a metal moments that are too large, or that the real one lacks, and can choose the wrong order."], "values": {"unscreened_plasma_energy_of_free_electrons_eV": 4.89, "least_unscreened_plasma_energy_over_polarisations_eV": 4.17, "polarisation_of_plasmon_and_onset": "across c", "lowest_plasmon_eV": null, "interband_onset_eV": null, "reflectance_percent": {"450 nm": 65, "550 nm": 72, "633 nm": 73, "650 nm": 73}, "permittivity_at_633_nm": {"ε1": -20, "ε2": 31}, "interband_ε2": {"0.5 eV": 109, "0.75 eV": 81, "1 eV": 61, "1.25 eV": 56, "1.5 eV": 43, "2 eV": 29, "3 eV": 15, "5 eV": 6.1}, "plasmonic_quality_−ε1/ε2_at_633_nm": 0.64, "colour_CIELAB": {"L*": 88, "a*": -1, "b*": 5, "C*": 5}, "sunlight_absorbed_by_an_opaque_piece_percent": 28, "daylight_through_a_10_nm_film_percent": 15, "width_of_hyperbolic_range_eV": 0.0, "absorption_of_a_small_sphere_in_water_um2_per_um3": {"400 to 700 nm": 11, "700 to 1350 nm": 2.7}, "mean_interband_ε2_from_800_to_2500_nm": 66}, "structure": {"cell": {"a": 3.678, "c": 7.558}, "sites": [["Ni", "2a", 0, 0, 0], ["Ni", "2c", 0, 0.5, 0.25], ["Rh", "2b", 0, 0, 0.5], ["Pt", "2d", 0, 0.5, 0.75]], "relaxed_in": "r²SCAN", "starting_structure": "a calculated one from the Alexandria database"}, "ground_state": {"method": "r²SCAN", "program": "dft", "energy_above_hull_meV_per_atom": 20, "magnetic_order": "ferromagnetic"}, "notes_on_the_results": {"notes": ["The free electrons' plasma energy is 4.89 eV (5.2 across c and 4.2 along c). The plasmon is given for light polarised across c, where the crystal conducts best. That polarisation's ε₁ first rises through zero at 8.03 eV, but with an ε₂ of 2.7 that is too damped to count as a plasmon. With such a loss a zero counts only if its width is under a fifth of its energy, and this one's width is 2.93 eV. That polarisation has no plasmon up to 24 eV.", "For light polarised across c, the ε₂ of the transitions between bands is already over 1 at 0.3 eV, the lowest energy that is looked at, so no onset is given.", "The absorption of a small sphere of it in water has no strong, clear peak between 0.5 and 5 eV, but rises to 87 μm² per μm³ by 5 eV. The sphere's plasmon needs ε₁ near −3.5 and a small ε₂."]}, "run_times": {"this_property": ["r²SCAN single point with independent-particle optics (4 atoms, 3,888 k-points, 972-point k-mesh for the optics, 75 bands, k·p interpolation between the k-points, spin-polarised): 1.9 min on 4 vCPUs (AMD EPYC)."]}}